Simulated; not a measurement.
{"property": "adsorption energy beyond DFT", "adsorbate": "HCl", "adsorbate_name": "hydrogen chloride", "adsorbate_formula": "HCl", "surface": "bare Cu(111)", "series": ["Adsorption of the hydrides of Si, P, S and Cl on bare Cu(111), changing the element", "Adsorption of the hydrogen halides on bare Cu(111), changing the halogen", "Adsorption of chlorinating gases on bare Cu(111), changing the gas", "Adsorption of HCl on the close-packed faces of bare metals, changing the metal", "Adsorption of HCl on bare Cu, changing the face", "Adsorption of HCl on the metals, nitrides and oxides that meet in selective deposition, changing the surface"], "definition": "The energy of the slab with one adsorbate, less those of the relaxed clean slab and the free adsorbate, so that a negative one means binding. It has no zero-point, thermal or spin–orbit term.", "slab": "The slab was cut from the bulk crystal, with 4 atomic layers. The lowest 2 are held at the bulk's places. Its cell has 64 Cu, and one adsorbate on one side, which is 1.14 per nm².", "structures": "A value beyond DFT is from single points on r²SCAN+rVV10's lattice and structures, and not at its own minimum. The structure with the adsorbate is the lowest found in which it stays whole, from poses that learned potentials proposed. Its Cl is near enough to the surface's Cu for a long or partial bond.", "methods": {"RPA": "Exact exchange and the RPA's correlation on PBEsol's orbitals, with PAW, cutoffs of 570 eV for the orbitals and 200 eV for the response, and the DFT code's own corrections for that cutoff and for the mesh. It takes the whole slab, without spin, in a cell 22 Å high, with a shifted 2×2 mesh, and the free adsorbate in a box. The slab has Fermi–Dirac smearing of 0.1 eV.", "the functionals": "Plane-wave PAW DFT, with a dipole correction and Gaussian smearing of 0.2 eV, extrapolated to none. r²SCAN+rVV10 relaxed the slabs at a cutoff of 570 eV with a shifted 2×2 mesh, and their energies are single points with a shifted 4×4 mesh. rev-vdW-DF2 and vdW-DF2 each relaxed the lowest structure and its references again, with no search of its own (so a looser form may be lower in it) and with the slab scaled to its own lattice, at 510 eV (570 for vdW-DF2). The free adsorbate is in a box, at Γ with 0.01 eV of smearing. The DFT code's cutoffs are the middle of a smooth edge, and its single points have its search for lower electronic states. The slab's runs have no spin."}, "known_errors": {"beyond DFT": "This sort of face and adsorbate is unchecked against measurements. Against 16 measured energies of NH₃ and small organic molecules on Cu, Ag, Au and Pt, RPA erred by 0.12 eV (18%) on average, and missed our marks for changes between like cases; r²SCAN+rVV10 erred by 0.22 eV (31%) in the same cases. In tests of convergence alone, a finer mesh or a higher response cutoff moved the RPA by 0.01 eV (1%) on average.", "the functionals": "Against 16 measured energies of NH₃ and small organic molecules on Cu, Ag, Au and Pt, r²SCAN+rVV10 failed our check. It missed them by 0.22 eV on average (31% of their mean), always binding too strongly, and changes between like cases by 0.22 eV (42%). The other methods' errors in the energies were 11% in rev-vdW-DF2, 34% in vdW-DF2 and 55% in RPBE (4 cases). None of those adsorbates had Cl. Against the RPA on its own structures, on Cu, Ru, Mo and TiN, r²SCAN+rVV10 bound molecules more strongly by 0.42 eV on average (44%, in 38 cases), and atoms and radicals by 0.45 eV (12%, in 17). rev-vdW-DF2 did so by 21% and 13%. In 70 random cases, two searches that were at least as thorough as this one differed by over 0.05 eV in five (by up to 1.2 eV, or about 50%), and in a sixth only one of them found a minimum with the molecule whole. So a lower structure is missed in a few per cent or more. In 25 cases, 1.3 to 2 times the area moved the energy by 0.02 eV on average (1%), and 0.19 at most. On ten metallic faces two more held layers moved CO's and O's energies by 0.06 eV on average (2%), and by 0.13 at most."}, "adsorption_energy_eV": {"RPA": -0.05, "r²SCAN+rVV10": -0.25, "rev-vdW-DF2": -0.19, "vdW-DF2": -0.16}, "agreement": "All the methods agree on the sign.", "structure": {"about": "In Å, from the slab's nearest atom, with z along the outward normal.", "cell_ang": [[10.07, 0.0, 0.0], [-5.035, 8.721, 0.0], [0.0, 0.0, 23.0]], "adsorbate": ["Cl -1.28 -1.85 2.91", "H -1.26 -0.64 2.44"], "nearest_atoms_of_the_slab": ["Cu 0.00 0.00 0.00", "Cu -2.52 0.00 0.00", "Cu -1.26 -2.19 0.06", "Cu -1.26 2.17 0.02", "Cu 1.27 -2.19 0.01", "Cu -3.79 -2.19 0.01", "Cu -2.52 -4.38 0.01", "Cu 0.00 -4.38 0.01", "Cu 1.26 2.17 0.02", "Cu -3.78 2.17 0.02"]}, "run_times": ["the RPA on PBEsol's orbitals, in the DFT code (66 atoms): 128 s on one H100.", "the RPA on PBEsol's orbitals, in the DFT code, 2 runs (2 to 64 atoms): 21 to 107 s each on one H200."]}